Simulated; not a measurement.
{"formula": "MnFe4", "space_group": "Fmmm", "property": "orbital make-up of the electronic states", "method": {"name": "r²SCAN, with Löwdin's projections of the states", "program": "our DFT code", "known_error": "In our tests on 61 crystals, our DFT code and VASP agreed within 0.05 eV on a centre and 1 point on a share nine times in ten, but another choice of orbitals often changes a share by 10 to 60% of itself, and typically moves a centre by 0.1 eV, or by 0.3 for an early metal's d and 0.7 for a metal's p."}, "notes": ["Our DFT code projects the states on free atoms' orbitals, made orthogonal by Löwdin's method, and our own script averages over energy, so counts and shares are approximate.", "A shell's centre is the mean energy of the middle 80% of its filled states, over all its element's atoms, and its marks are the means around their 10% and 90% points. Its count includes its share of the bonds, so a formally empty shell has one too.", "Energies are from the Fermi level, and states are counted down to −12 eV. A shell may have gaps between its marks, so its centre is a mean and needn't be a level. Weight in a distant band can pull a mark far out, and the centre too.", "Densities of states are of both spins, and are converged to about 5%, except beside narrow peaks and in dips. Those at the Fermi level are averaged over about 0.1 eV, so beside a steep edge they take in its tail.", "The rest of the states lies in shells that aren't named, such as most elements' outer s, or in no orbital, as between the atoms. Most metals' empty p shells aren't projected on, so their neighbours' counts and shares take in part of that weight.", "The remaining notes are on the crystal's structure and ground state.", "r²SCAN puts the magnetic metals Cr, Fe and Co too low in energy beside many of their compounds, so one that has been made can seem unstable, most of all where that element is among its competing phases.", "r²SCAN can give a metal moments that are too large, or that the real one lacks, and can choose the wrong order."], "structure": {"cell": {"a": 2.98, "b": 4.047, "c": 20.065}, "sites": [["Mn", "4a", 0, 0, 0], ["Fe", "8i", 0, 0, 0.2004], ["Fe", "8i", 0, 0, 0.3979]], "relaxed_in": "r²SCAN", "starting_structure": "a calculated one from the Materials Project"}, "values": {"filled_shells": {"Mn 3d": {"electrons_per_atom": 5.8, "centre_eV": -2.45, "lower_mark_eV": -4.5, "upper_mark_eV": -0.7}, "Fe 3d": {"electrons_per_atom": 6.8, "centre_eV": -2.45, "lower_mark_eV": -4.5, "upper_mark_eV": -0.7}}, "states_at_the_fermi_level_per_eV_per_atom": 0.78, "mean_states_per_eV_per_atom_in_ranges_from_the_fermi_level": {"−1.5 to 0 eV": 1.35, "−0.3 to 0 eV": 0.82, "0 to 0.3 eV": 0.74, "0 to 1.5 eV": 0.64}, "shares_at_the_fermi_level_percent": {"Fe 3d": 63, "Mn 3d": 22, "the rest": 15}, "states_at_the_fermi_level_per_eV_per_atom_of_its_element": {"Mn 3d": 0.85, "Fe 3d": 0.61}}, "ground_state": {"method": "r²SCAN", "program": "our DFT code", "energy_above_hull_meV_per_atom": 86, "magnetic_order": "antiferromagnetic"}, "notes_on_the_results": {"notes": ["Within 1.5 eV of the Fermi level the density of states, per eV and atom and averaged over about 0.1 eV, is highest (1.81) at −1.30 eV. Within 1.5 eV of the Fermi level it is lowest (0.51) at +1.05 eV."]}, "run_times": {"this_property": ["Our DFT code, r²SCAN single point with density of states (10 atoms, 675 k-points, 2,916-point k-mesh for the density of states, spin-polarised): 2.5 min on 16 vCPUs (Intel Xeon)."]}}